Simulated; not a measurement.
{"formula": "CdTeF6", "space_group": "R-3", "property": "orbital make-up of the electronic states", "method": {"name": "r²SCAN, with Löwdin's projections of the states", "program": "our DFT code", "known_error": "In our tests on 61 crystals, our DFT code and VASP agreed within 0.05 eV on a centre and 1 point on a share nine times in ten, but another choice of orbitals often changes a share by 10 to 60% of itself, and typically moves a centre by 0.1 eV, or by 0.3 for an early metal's d and 0.7 for a metal's p."}, "notes": ["Our DFT code projects the states on free atoms' orbitals, made orthogonal by Löwdin's method, and our own script averages over energy, so counts and shares are approximate.", "A shell's centre is the mean energy of the middle 80% of its filled states, over all its element's atoms, and its marks are the means around their 10% and 90% points. Its count includes its share of the bonds, so a formally empty shell has one too.", "What a shell has below the lowest energy that is counted, as in the 2s bands of N, O and F, is left out, so its count can be short.", "In our tests against measurement (in arXiv:1505.05245 and arXiv:2007.11150), r²SCAN put the d states of Zn and Cd 1.6 to 3.2 eV too high.", "Energies are from the valence-band top, and states are counted down to −12 eV, or −17 for Cd 4d and Te 5s. A shell may have gaps between its marks, so its centre is a mean and needn't be a level. Weight in a distant band can pull a mark far out, and the centre too.", "The shares of the highest filled and the lowest empty state are means over any states that are degenerate with them. Those within 0.3 eV can differ, since a flatter band nearby can outweigh that state.", "These states are calculated without spin–orbit coupling, which would split Te 5p.", "The remaining notes are on the crystal's structure and ground state.", "The gap of a halide in r²SCAN is typically 25 to 35% too narrow, by our tests."], "caution": "Some of these results are doubtful; see the notes after them.", "values": {"filled_shells": {"Cd 4d": {"electrons_per_atom": 9.9, "centre_eV": -6.56, "lower_mark_eV": -7.5, "upper_mark_eV": -4.1}, "Te 5s": {"electrons_per_atom": 1.8, "centre_eV": -8.01, "lower_mark_eV": -11.4, "upper_mark_eV": -0.2}, "Te 5p": {"electrons_per_atom": 1.3, "centre_eV": -6.18, "lower_mark_eV": -7.5, "upper_mark_eV": -4.5}, "F 2p": {"electrons_per_atom": 5.7, "centre_eV": -3.94, "lower_mark_eV": -6.6, "upper_mark_eV": -2.7}}, "shares_within_0.3_eV_of_the_valence_band_top_percent": {"F 2p": 66, "Te 5s": 29, "Cd 4d": 3, "the rest": 2}, "shares_within_0.3_eV_of_the_conduction_band_bottom_percent": {"Te 5p": 44, "F 2p": 14, "the rest": 42}, "shares_of_the_highest_filled_state_percent": {"F 2p": 65, "Te 5s": 28, "Cd 4d": 4, "the rest": 2}, "shares_of_the_lowest_empty_state_percent": {"Te 5p": 41, "F 2p": 13, "the rest": 46}}, "structure": {"cell": {"a": 5.421, "c": 15.376}, "sites": [["Cd", "3a", 0, 0, 0], ["Te", "3b", 0, 0, 0.5], ["F", "18f", 0.0121, 0.3694, 0.2462]], "relaxed_in": "r²SCAN", "starting_structure": "a calculated one, made by putting other elements into a structure from the Materials Project or the Crystallography Open Database and relaxing it with the learned potential PET-OMat"}, "ground_state": {"method": "r²SCAN", "program": "our DFT code", "energy_above_hull_meV_per_atom": 107, "magnetic_order": "none"}, "notes_on_the_results": {"notes": ["The rest of the states lies in shells that aren't named, such as most elements' outer s, or in no orbital, as between the atoms. At the conduction-band bottom it is so large that the named shells are a poor description. Most metals' empty p shells aren't projected on, so their neighbours' counts and shares take in part of that weight."]}, "run_times": {"this_property": ["Our DFT code, r²SCAN single point with density of states (8 atoms, 6×6×6 k-mesh, 13×13×13 k-mesh for the density of states): 20 s on 16 vCPUs (Intel Xeon)."]}}